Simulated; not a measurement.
{"formula": "Co2Sn3", "space_group": "P6_3/mmc", "property": "magnetic ordering temperature, exchange couplings and magnons", "method": {"name": "r²SCAN linear response, with a classical Monte Carlo", "program": "The DFT code and UppASD 6.0.2"}, "notes": ["The spins are turned slightly, with all the electrons free to relax, and the energy is mapped on E = −Σ J e·e over pairs of unit vectors, so a positive J favours parallel spins.", "The model leaves out anisotropy, which can hold a collinear order against a small gain.", "The Curie–Weiss temperature is much rougher than an ordering temperature, and can have the wrong sign where couplings compete.", "A coupling's neighbours are the number of such pairs that an atom of its first site has, on average.", "The values leave out spin–orbit coupling.", "The remaining notes are on the crystal's structure and ground state.", "r²SCAN puts the magnetic metals Cr, Fe and Co too low in energy beside many of their compounds, so one that has been made can seem unstable, most of all where that element is among its competing phases. r²SCAN puts grey tin, the reference for Sn, about 0.1 eV per atom too far below white tin, the metal (against the real difference in Mehl et al., arXiv:2010.07168). So a metal's formation energy can be about 0.1 eV too high for each Sn atom, as our fit to measured intermetallics also finds, with a wide scatter. That changes its energy above the hull only where elemental Sn is a competing phase.", "r²SCAN can give a metal moments that are too large, or that the real one lacks, and can choose the wrong order."], "caution": "Some of these results are doubtful; see the notes after them.", "structure": {"cell": {"a": 4.19, "c": 12.395}, "sites": [["Co", "4f", "1/3", "2/3", 0.1556], ["Sn", "2b", 0, 0, 0.25], ["Sn", "4f", "1/3", "2/3", 0.5701]], "relaxed_in": "r²SCAN", "starting_structure": "a calculated one from the Alexandria database"}, "values": {"neel_temperature_K": null, "mean_field_temperature_K": null, "curie_weiss_temperature_K": 143, "model_keeps_the_order": false, "magnon_bandwidth_meV": null, "mean_spins_with_what_they_induce_μB": {"Co": 0.87}, "chief_couplings": [{"pair": "Co–Co", "distance_Å": 2.34, "neighbours": 1, "spins": "parallel", "J_meV": 113.1}, {"pair": "Co–Co", "distance_Å": 4.19, "neighbours": 6, "spins": "parallel", "J_meV": -7.0}, {"pair": "Co–Co", "distance_Å": 4.55, "neighbours": 3, "spins": "opposed", "J_meV": -15.8}, {"pair": "Co–Co", "distance_Å": 4.8, "neighbours": 6, "spins": "parallel", "J_meV": 2.3}, {"pair": "Co–Co", "distance_Å": 6.65, "neighbours": 6, "spins": "opposed", "J_meV": -1.8}, {"pair": "Co–Co", "distance_Å": 7.47, "neighbours": 6, "spins": "opposed", "J_meV": 3.1}]}, "ground_state": {"method": "r²SCAN", "program": "dft", "energy_above_hull_meV_per_atom": 89, "magnetic_order": "antiferromagnetic"}, "notes_on_the_results": {"notes": ["In this calculation it is a metal.", "All of one atom's couplings add up to: Co +149 meV. In such a sum each counts as positive where it favours this order. The model fades them out between 12 and 24 Å, and each sum is of the faded ones, though the chief couplings are given whole. In the model, parallel spins lie 56 meV per spin above this order, with the structure held.", "Cooled in UppASD, the model ends in a spiral or canted state, 0.93 meV per spin below this order. That gain is 1.2% of the cooled state's energy. In that state the Co–Co pairs at 4.19 Å that are parallel in this order have a mean cosine of −0.06, and the Co–Co pairs at 7.47 Å that are opposed in this order have a mean cosine of +0.44.", "In a classical Monte Carlo (UppASD) the cooled state orders at 117 K, against 581 K in mean field. Since that state isn't the collinear order that was calculated, neither of its temperatures is given as a value. Couplings from small turns may not hold so far from the calculated order, so they suggest only that turning some spins would lower it. Moments this small change their size as they turn, which the model leaves out, so the temperatures may be wrong by a factor of two or more.", "The response is on a k-mesh of 576 points, with a smearing of 0.1 eV.", "A metal's distant couplings converge slowly. In our test on 142 metals of up to 16 atoms, by the force theorem, a k-mesh 1.5 times as fine, with the couplings faded out by 36 Å, changed the mean-field temperature by a median 1%. It changed those stiffnesses and magnon speeds that we would give as values by a median 3%, and one in ten by over 14%, and it reversed the order's stability against small turns in 9 of the metals."]}, "run_times": {"this_property": ["r²SCAN single point (10 atoms, 147 k-points, spin-polarised, light settings): 14 s on 4 vCPUs (AMD EPYC).", "r²SCAN single point with exchange couplings (10 atoms, 576 k-points, spin-polarised): 12 min on 16 vCPUs (Intel Xeon).", "UppASD, classical Heisenberg Monte Carlo temperature scan with the model's ground state (4 spins and 2,472 couplings per cell, supercells of some thousands of spins): 6.9 min on 4 vCPUs (AMD EPYC).", "Together these used 3.6 vCPU-hours."]}}